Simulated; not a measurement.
{"formula": "Ni9ZnAs2", "space_group": "I4/mmm", "property": "orbital make-up of the electronic states", "method": {"name": "r²SCAN, with Löwdin's projections of the states", "program": "our DFT code", "known_error": "In our tests on 61 crystals, our DFT code and VASP agreed within 0.05 eV on a centre and 1 point on a share nine times in ten, but another choice of orbitals often changes a share by 10 to 60% of itself, and typically moves a centre by 0.1 eV, or by 0.3 for an early metal's d and 0.7 for a metal's p."}, "notes": ["Our DFT code projects the states on free atoms' orbitals, made orthogonal by Löwdin's method, and our own script averages over energy, so counts and shares are approximate.", "A shell's centre is the mean energy of the middle 80% of its filled states, over all its element's atoms, and its marks are the means around their 10% and 90% points. Its count includes its share of the bonds, so a formally empty shell has one too.", "In our tests against measurement (in arXiv:1505.05245 and arXiv:2007.11150), r²SCAN put the d states of Zn and Cd 1.6 to 3.2 eV too high.", "Energies are from the Fermi level, and states are counted down to −12 eV, or −17 for Zn 3d, As 4s and As 4p. A shell may have gaps between its marks, so its centre is a mean and needn't be a level. Weight in a distant band can pull a mark far out, and the centre too.", "Densities of states are of both spins, and are converged to about 5%, except beside narrow peaks and in dips. Those at the Fermi level are averaged over about 0.1 eV, so beside a steep edge they take in its tail.", "The rest of the states lies in shells that aren't named, such as most elements' outer s, or in no orbital, as between the atoms. Most metals' empty p shells aren't projected on, so their neighbours' counts and shares take in part of that weight.", "The remaining notes are on the crystal's structure and ground state.", "r²SCAN can give a metal moments that are too large, or that the real one lacks, and can choose the wrong order."], "caution": "The crystal's structure or ground state is in some doubt; see the notes after the results.", "structure": {"cell": {"a": 3.575, "c": 20.943}, "sites": [["Ni", "2a", 0, 0, 0], ["Ni", "4d", 0, 0.5, 0.25], ["Ni", "4e", 0, 0, 0.3357], ["Ni", "8g", 0, 0.5, 0.0826], ["Zn", "2b", 0, 0, 0.5], ["As", "4e", 0, 0, 0.169]], "relaxed_in": "r²SCAN", "starting_structure": "a calculated one, made by putting other elements into a structure from the Materials Project or the Crystallography Open Database and relaxing it with the learned potential PET-OMat"}, "values": {"filled_shells": {"Ni 3d": {"electrons_per_atom": 8.9, "centre_eV": -2.03, "lower_mark_eV": -4.0, "upper_mark_eV": -0.6}, "Zn 3d": {"electrons_per_atom": 10.0, "centre_eV": -7.4, "lower_mark_eV": -7.6, "upper_mark_eV": -6.6}, "As 4s": {"electrons_per_atom": 1.7, "centre_eV": -12.78, "lower_mark_eV": -14.0, "upper_mark_eV": -6.4}, "As 4p": {"electrons_per_atom": 3.8, "centre_eV": -5.71, "lower_mark_eV": -7.7, "upper_mark_eV": -2.4}}, "states_at_the_fermi_level_per_eV_per_atom": 0.59, "mean_states_per_eV_per_atom_in_ranges_from_the_fermi_level": {"−1.5 to 0 eV": 1.77, "−0.3 to 0 eV": 0.83, "0 to 0.3 eV": 0.78, "0 to 1.5 eV": 0.49}, "shares_at_the_fermi_level_percent": {"Ni 3d": 85, "As 4p": 7, "As 4s": 1, "the rest": 7}, "states_at_the_fermi_level_per_eV_per_atom_of_its_element": {"Ni 3d": 0.67, "Zn 3d": 0.008, "As 4s": 0.042, "As 4p": 0.24}}, "ground_state": {"method": "r²SCAN", "program": "our DFT code", "energy_above_hull_meV_per_atom": 63, "magnetic_order": "antiferromagnetic", "kind_of_order_is_decided_in_this_method": false}, "notes_on_the_results": {"notes": ["Within 1.5 eV of the Fermi level the density of states, per eV and atom and averaged over about 0.1 eV, is highest (2.76) at −1.15 eV. Within 1.5 eV of the Fermi level it is lowest (0.23) at the upper end of that range.", "The remaining notes are on the crystal's structure and ground state.", "The magnetic order is undecided, since the lowest states are too close to rank with confidence."]}, "run_times": {"this_property": ["Our DFT code, r²SCAN single point with density of states (24 atoms, 300 k-points, 1,296-point k-mesh for the density of states, spin-polarised): 2.2 min on 16 vCPUs (AMD EPYC)."]}}